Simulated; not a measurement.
{"formula": "C9H15N3O", "space_group": "P-1", "property": "band gap under pressure", "method": {"name": "r²SCAN+rVV10, from cells of slightly less and more volume with the shape and atoms relaxed, at 0 K", "program": "dft", "known_error": "In our tests of r²SCAN on nine mostly stiff crystals without moments, the gap's dE/d ln V was on average 1.0 eV from the measured one and its dE/dP 7 meV per GPa, though a soft crystal's error per GPa can be many times that."}, "notes": ["Its molecules, chains or layers are only weakly bound to one another, so the modulus, and any slope per GPa, is rough.", "The remaining notes are on the crystal's structure and ground state.", "In a crystal of molecules, the gap in r²SCAN+rVV10 was typically 35 to 45% narrower than by G₀W₀ in our tests."], "caution": "Some of these results are doubtful; see the notes after them.", "values": {"gap_slope_with_pressure_meV_per_GPa": -92.1, "gap_slope_with_log_volume_eV": 1.07, "least_direct_gap_slope_with_log_volume_eV": 0.73, "hydrostatic_bulk_modulus_GPa": 11.7}, "structure": {"cell": {"a": 7.549, "b": 7.843, "c": 7.918, "alpha": 95.44, "beta": 99.05, "gamma": 103.02}, "sites": [["C", "2i", 0.008, 0.2557, 0.1144], ["C", "2i", 0.0993, 0.7217, 0.4287], ["C", "2i", 0.1068, 0.4984, 0.7992], ["C", "2i", 0.2162, 0.2482, 0.6775], ["C", "2i", 0.2231, 0.8687, 0.3578], ["C", "2i", 0.2909, 0.5664, 0.9186], ["C", "2i", 0.3199, 0.8724, 0.858], ["C", "2i", 0.3542, 0.3266, 0.568], ["C", "2i", 0.3918, 0.7315, 0.8608], ["H", "2i", 0.0682, 0.771, 0.5516], ["H", "2i", 0.1359, 1.0004, 0.9493], ["H", "2i", 0.1411, 0.114, 0.6204], ["H", "2i", 0.1663, 0.6146, 0.4506], ["H", "2i", 0.1521, 0.9702, 0.3207], ["H", "2i", 0.2685, 0.8166, 0.2437], ["H", "2i", 0.2604, 0.5921, 0.0481], ["H", "2i", 0.2838, 0.2381, 0.8069], ["H", "2i", 0.2837, 0.3359, 0.4388], ["H", "2i", 0.345, 0.9321, 0.4559], ["H", "2i", 0.3714, 0.4684, 0.9243], ["H", "2i", 0.3982, 0.9969, 0.8296], ["H", "2i", 0.4326, 0.4588, 0.6273], ["H", "2i", 0.4525, 0.2455, 0.5551], ["H", "2i", 0.5258, 0.7384, 0.825], ["O", "2i", 0.1423, 0.2151, 0.061], ["N", "2i", 0.0263, 0.4195, 0.1985], ["N", "2i", 0.0772, 0.3497, 0.6893], ["N", "2i", 0.1493, 0.879, 0.898]], "relaxed_in": "r²SCAN+rVV10", "starting_structure": "a measured one from the Crystallography Open Database"}, "ground_state": {"method": "r²SCAN+rVV10", "program": "dft", "energy_above_hull_meV_per_atom": 143, "band_gap_eV": 3.85, "magnetic_order": "none"}, "notes_on_the_results": {"notes": ["With 2% less and more volume (steps of 0.02 in ln V), and the shape and atoms relaxed, the pressure changes by +0.26 and −0.21 GPa, which is a bulk modulus of 11.7 GPa. Each 1% of volume changes a by 0.39%, b by 0.17% and c by 0.44%, and the angles too.", "The r²SCAN+rVV10 gap changes by −21 meV when squeezed and by +22 meV when stretched, so dE/d ln V is 1.07 eV and dE/dP is −92.1 meV per GPa.", "The least direct gap changes by −14 meV when squeezed and by +15 meV when stretched, so its dE/d ln V is 0.73 eV and its dE/dP is −62.6 meV per GPa.", "A slope of under 1 eV in the volume is within the method's error, so even its sign is unsure.", "The remaining notes are on the crystal's structure and ground state.", "Its volume ends 8% smaller than in the measured structure from which it began. The calculation leaves out thermal and zero-point expansion."]}, "run_times": {"this_property": ["r²SCAN+rVV10 relaxation in a fixed cell, 9 runs (56 atoms, 96 k-points): from 16 s (1 step) to 78 s (10 steps) on 16 vCPUs (AMD EPYC), summing to 7.6 min.", "r²SCAN+rVV10 single point with band energies, 3 runs (56 atoms, 3×3×3 k-mesh): from 8 s (bands at 51 k-points) to 11 s (bands at 50 k-points) on 16 vCPUs (AMD EPYC), summing to 29 s.", "Together these used 2.2 vCPU-hours."]}}